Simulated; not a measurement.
{"material": "amorphous SiO₂/largely crystalline HfO₂ with an oxide layer of 75% Pr and 25% P", "family": "dipole layers between amorphous silica and largely crystalline hafnia", "design": {"dopant": "Pr", "codopant": "P", "share": 25}, "added_cations_1e14_per_cm2": {"P": 1.81, "Pr": 5.44}, "method": "Learned potentials made this structure. NEP89 quenched the two films, and PET-MAD relaxed them, and then, with every mass set to 25 u, melted the middle of the stack at 5000 K, held it at 3200 K for 4.5 ps, cooled it to 1400 K in 9 ps and then to 100 K, and relaxed it. r²SCAN in our DFT code at 500 eV (PAW, Γ point, dipole correction) then relaxed it for up to 12 steps, towards 0.12 eV/Å. Atoms tagged 0 stayed where the potentials put them, and those tagged 2 moved as one body. The undoped stacks' and crystalline oxides' values were calculated beforehand in our DFT code, with the same PAW files. A threshold shift is the vacuum step of a blank, which is the same stack with a layer of HfO₂, less this stack's. The learned potential is poor for open 4f shells, so it melted La in place of Pr, and only the DFT relaxation tells the two apart. There Pr is trivalent, with its 4f electrons held in the core, so their levels are left out of the gap. In trials with P alone, no chain of bonds joined the silica to the hafnia in 3 of 16 cells. The shift of such a cell is that of two separate faces with the oxide between them, and not of a bonded gate stack.", "check_against_measurements": "This method missed its check: for six elements, differences between mean shifts were 0.32 V off, where 0.25 was allowed and predicting no change gives 0.44. That supports a large change's direction, and not its size. The other quantities are unchecked. No measured shift was compared for P. No measured shift was compared for Pr.", "limits": "There is no silicon channel, gate metal or fixed charge, and the layer was put at the interface by hand. The potentials have no explicit long-range electrostatics. PET-MAD's energies favour large dipoles more than r²SCAN's do, so it probably exaggerates differences between layers. The slab's free faces can set its gap. The melt's height is fixed by an assumed volume for each oxide, which the added thickness mostly repeats.", "note": "This is one small glass. Its step scatters from glass to glass by 0.6 to 1.2 V, depending on the layer, so only the mean of many is a prediction. A state's shares are as our DFT code divides it among the atoms, and another division would give other shares.", "caution": "Some of these results are doubtful; see the notes after them.", "zero_of_the_shifts": "The blank only adds HfO₂ to HfO₂, which should shift nothing, yet its vacuum step lies 0.26 ± 0.05 V from that of the stack with no layer, for an unknown cause. So the zero of these shifts is unsure by about that much, and those from the blank were mostly more negative than the measured ones.", "threshold_shift_of_all_cells_V": {"mean": -0.484, "standard_error": 0.085, "cells": 127, "mean_from_the_stack_with_no_layer": -0.223}, "r2SCAN": {"vacuum_step_hafnia_less_silica_eV": -1.701, "slab_gap_eV": 3.568, "highest_filled_state_shares": {"O": 0.95, "Si": 0.02, "Hf": 0.0, "Pr": 0.02, "P": 0.0}, "lowest_empty_state_shares": {"O": 0.4, "Si": 0.0, "Hf": 0.58, "Pr": 0.02, "P": 0.0}, "threshold_shift_V": 0.349, "largest_force_left_eV_per_angstrom": 0.078, "dopants": {"P": {"effective_coordination_number": 3.94, "oxygen_bond_angstrom": 1.537, "share_of_its_oxygens_on_Si": 0.25, "share_of_its_oxygens_on_Hf": 0.5}, "Pr": {"effective_coordination_number": 5.16, "oxygen_bond_angstrom": 2.376, "share_of_its_oxygens_on_Si": 0.3, "share_of_its_oxygens_on_Hf": 0.74}}, "Si_O_Si_bridges": 42, "oxygens_on_one_Si": 12, "O_O_bonds": 0}, "structure_from_the_learned_potentials": {"cell_angstrom": [10.5, 10.5, 30.0], "elements": "O O O O Si O O Si O Si O Si O O O O O Si Si O O Si Si Si O Si O O O Si O O O Si Si O O O Si O Si O O Si O Si O O Si O O O O O Si O O O O O O Si O Si Si O O O Si O O Si O O Hf O O O O O Hf O Hf Hf O O O Hf Hf O Hf Hf O O Hf Hf O O O O O O O O O Hf O O Hf Hf O O O O O O O Hf O O O Hf Hf Hf O Hf Hf O O O Hf O O O Hf O O O Hf O Hf O Hf O O O Pr O O O Pr O O Pr O Pr Pr O P O P O O O Pr O", "tags": "1110101011001110101010100111111101010000011100000000000110011100111100011122121222121121222221111111221212212122121121211121112222122112211121221111111111111111111111", "positions_angstrom": [[6.203, 4.354, 9.858], [7.934, 8.137, 10.039], [9.503, 2.2, 12.333], [5.884, 2.443, 5.746], [0.208, 0.179, 10.763], [0.564, 1.267, 5.661], [6.776, 1.838, 12.3], [8.22, 1.629, 8.546], [8.549, 5.63, 9.594], [4.785, 5.043, 10.254], [4.979, 0.571, 7.511], [3.121, 4.092, 7.929], [6.891, 9.674, 11.894], [1.095, 7.202, 13.857], [1.313, 9.206, 15.501], [8.508, 2.124, 5.506], [9.171, 0.28, 14.116], [9.2, 8.319, 6.123], [1.541, 8.186, 9.286], [8.0, 7.351, 5.517], [5.582, 0.76, 10.203], [5.835, 0.018, 8.764], [8.292, 9.036, 11.365], [1.862, 1.843, 9.023], [3.276, 1.653, 5.877], [4.48, 7.771, 9.292], [9.114, 10.339, 10.8], [3.525, 4.955, 9.22], [3.091, 7.49, 15.974], [2.163, 8.028, 14.702], [8.346, 2.641, 9.878], [0.882, 9.471, 9.99], [7.012, 6.582, 7.794], [7.792, 4.224, 10.155], [3.934, 6.487, 6.416], [3.082, 8.335, 9.823], [9.583, 1.3, 7.743], [5.411, 6.386, 5.722], [4.66, 1.943, 6.696], [0.157, 7.94, 5.474], [6.974, 6.236, 6.193], [0.717, 0.294, 12.324], [2.928, 2.276, 10.196], [8.043, 2.808, 12.717], [1.915, 0.639, 7.932], [9.534, 1.0, 6.139], [1.792, 3.168, 8.061], [2.84, 7.321, 5.557], [8.152, 7.243, 8.754], [7.395, 0.229, 8.358], [2.162, 9.77, 5.671], [4.149, 7.168, 7.857], [7.429, 4.682, 5.875], [3.195, 5.057, 6.641], [1.643, 8.293, 6.054], [9.557, 6.13, 16.344], [5.08, 6.658, 10.317], [9.048, 9.944, 5.872], [7.467, 2.858, 7.788], [9.054, 8.145, 12.465], [4.189, 4.286, 11.544], [6.013, 0.524, 11.758], [4.41, 3.12, 7.785], [1.981, 0.748, 6.286], [2.807, 3.338, 11.513], [0.544, 1.516, 9.93], [5.545, 8.96, 9.019], [2.854, 2.549, 12.901], [7.337, 3.072, 6.18], [9.196, 7.953, 7.726], [1.437, 8.235, 7.651], [10.288, 1.182, 13.328], [7.055, 2.273, 16.868], [3.93, 8.683, 20.775], [2.198, 0.513, 24.098], [0.445, 6.912, 24.522], [1.509, 4.305, 11.444], [2.201, 9.76, 22.514], [8.838, 7.936, 18.651], [5.699, 9.767, 22.51], [9.197, 0.514, 24.096], [5.698, 7.24, 22.711], [10.381, 6.997, 19.507], [5.698, 0.517, 24.095], [3.705, 5.731, 19.539], [1.757, 4.731, 15.756], [5.698, 1.99, 22.705], [8.986, 1.841, 15.783], [7.449, 8.354, 22.994], [7.449, 4.471, 24.467], [5.698, 5.766, 24.099], [0.45, 3.099, 22.996], [3.949, 4.47, 24.471], [10.094, 2.946, 17.086], [0.423, 4.815, 17.067], [0.717, 1.914, 18.84], [7.526, 8.416, 20.974], [0.649, 3.026, 20.859], [0.51, 8.398, 20.828], [8.658, 0.091, 16.662], [0.448, 4.469, 24.467], [9.199, 7.235, 22.701], [9.276, 2.135, 19.477], [7.451, 6.914, 24.521], [6.472, 6.271, 19.735], [7.449, 3.104, 22.993], [2.198, 7.232, 22.708], [2.488, 8.855, 18.436], [3.947, 8.352, 22.998], [9.304, 3.942, 20.382], [7.448, 9.721, 24.469], [0.447, 9.719, 24.465], [7.344, 3.556, 20.847], [2.198, 1.982, 22.706], [2.599, 1.034, 19.871], [0.442, 5.54, 20.738], [3.946, 6.912, 24.526], [5.64, 4.63, 20.32], [9.199, 1.985, 22.707], [4.38, 0.326, 17.559], [3.957, 3.405, 20.846], [2.199, 4.561, 20.361], [3.948, 3.103, 22.996], [3.322, 7.096, 17.923], [6.416, 10.05, 19.294], [2.078, 9.679, 20.327], [2.198, 5.763, 24.1], [5.698, 4.518, 22.512], [3.947, 1.662, 24.522], [3.949, 9.721, 24.471], [7.955, 6.481, 17.436], [7.447, 1.664, 24.52], [9.196, 9.763, 22.511], [5.152, 7.88, 18.105], [5.798, 8.222, 20.034], [9.199, 4.512, 22.51], [0.448, 1.66, 24.525], [1.613, 3.796, 18.611], [2.632, 10.21, 16.82], [3.5, 0.351, 14.949], [9.198, 5.765, 24.093], [6.83, 4.818, 16.987], [0.449, 8.349, 22.993], [2.2, 4.511, 22.515], [8.055, 2.957, 14.324], [0.375, 1.969, 14.619], [9.45, 8.562, 14.859], [3.295, 8.76, 13.662], [4.638, 0.186, 12.662], [8.026, 4.221, 11.817], [6.456, 9.849, 16.81], [5.545, 9.453, 14.645], [1.284, 6.458, 18.216], [0.138, 5.982, 11.76], [0.412, 10.46, 19.32], [4.824, 1.296, 19.584], [8.75, 10.177, 20.051], [1.707, 1.325, 17.119], [6.101, 3.466, 17.086], [5.661, 3.394, 18.64], [4.287, 9.928, 13.979], [0.826, 6.899, 9.909], [4.846, 3.388, 16.265], [9.221, 5.272, 18.87], [2.711, 2.818, 15.059], [7.534, 7.875, 16.134]]}, "structure_after_r2SCAN": {"cell_angstrom": [10.5, 10.5, 30.0], "elements": "O O O O Si O O Si O Si O Si O O O O O Si Si O O Si Si Si O Si O O O Si O O O Si Si O O O Si O Si O O Si O Si O O Si O O O O O Si O O O O O O Si O Si Si O O O Si O O Si O O Hf O O O O O Hf O Hf Hf O O O Hf Hf O Hf Hf O O Hf Hf O O O O O O O O O Hf O O Hf Hf O O O O O O O Hf O O O Hf Hf Hf O Hf Hf O O O Hf O O O Hf O O O Hf O Hf O Hf O O O Pr O O O Pr O O Pr O Pr Pr O P O P O O O Pr O", "tags": "1110101011001110101010100111111101010000011100000000000110011100111100011122121222121121222221111111221212212122121121211121112222122112211121221111111111111111111111", "positions_angstrom": [[6.211, 4.373, 9.838], [7.826, 8.161, 9.989], [9.393, 2.085, 12.273], [5.884, 2.443, 5.746], [0.187, 0.165, 10.737], [0.564, 1.267, 5.661], [6.694, 1.913, 12.306], [8.22, 1.629, 8.546], [8.56, 5.654, 9.593], [4.79, 5.053, 10.243], [4.979, 0.571, 7.511], [3.121, 4.092, 7.929], [6.891, 9.762, 11.85], [1.056, 7.207, 13.563], [1.35, 9.125, 15.282], [8.508, 2.124, 5.506], [9.12, 0.281, 14.213], [9.2, 8.319, 6.123], [1.513, 8.177, 9.276], [8.0, 7.351, 5.517], [5.632, 0.877, 10.128], [5.835, 0.018, 8.764], [8.244, 9.069, 11.272], [1.862, 1.843, 9.023], [3.276, 1.653, 5.877], [4.447, 7.767, 9.302], [9.092, 10.337, 10.69], [3.529, 4.963, 9.213], [3.155, 7.335, 15.545], [2.178, 7.989, 14.397], [8.36, 2.661, 9.864], [0.879, 9.481, 9.958], [7.012, 6.582, 7.794], [7.797, 4.238, 10.119], [3.934, 6.487, 6.416], [3.039, 8.284, 9.847], [9.583, 1.3, 7.743], [5.411, 6.386, 5.722], [4.66, 1.943, 6.696], [0.157, 7.94, 5.474], [6.974, 6.236, 6.193], [0.605, 0.195, 12.332], [2.984, 2.264, 10.127], [8.011, 2.835, 12.667], [1.915, 0.639, 7.932], [9.534, 1.0, 6.139], [1.792, 3.168, 8.061], [2.84, 7.321, 5.557], [8.152, 7.243, 8.754], [7.395, 0.229, 8.358], [2.162, 9.77, 5.671], [4.149, 7.168, 7.857], [7.429, 4.682, 5.875], [3.195, 5.057, 6.641], [1.643, 8.293, 6.054], [9.549, 6.307, 15.982], [5.073, 6.665, 10.325], [9.048, 9.944, 5.872], [7.467, 2.858, 7.788], [9.01, 8.132, 12.33], [4.2, 4.274, 11.521], [5.999, 0.602, 11.675], [4.41, 3.12, 7.785], [1.981, 0.748, 6.286], [2.826, 3.317, 11.431], [0.566, 1.529, 9.966], [5.478, 8.993, 9.072], [2.846, 2.452, 12.755], [7.337, 3.072, 6.18], [9.196, 7.953, 7.726], [1.437, 8.235, 7.651], [10.209, 1.141, 13.309], [6.953, 2.407, 16.588], [3.988, 8.854, 20.341], [2.26, 0.751, 23.623], [0.507, 7.15, 24.047], [1.522, 4.263, 11.348], [2.263, 9.998, 22.038], [8.938, 8.125, 18.217], [5.76, 10.005, 22.035], [9.259, 0.752, 23.621], [5.76, 7.478, 22.236], [10.468, 7.186, 19.075], [5.76, 0.755, 23.619], [3.82, 5.99, 19.16], [1.566, 4.829, 15.22], [5.76, 2.228, 22.229], [8.992, 1.952, 15.722], [7.511, 8.592, 22.519], [7.51, 4.709, 23.992], [5.759, 6.004, 23.624], [0.511, 3.337, 22.521], [4.011, 4.709, 23.995], [10.101, 3.156, 16.886], [0.441, 5.004, 16.679], [0.798, 2.122, 18.509], [7.578, 8.622, 20.494], [0.748, 3.259, 20.386], [0.584, 8.603, 20.356], [8.624, 0.389, 16.902], [0.51, 4.707, 23.992], [9.26, 7.473, 22.226], [9.341, 2.271, 19.186], [7.513, 7.152, 24.046], [6.578, 6.479, 19.146], [7.511, 3.342, 22.518], [2.26, 7.47, 22.233], [2.575, 8.98, 18.024], [4.009, 8.59, 22.523], [9.34, 4.134, 19.944], [7.51, 9.96, 23.994], [0.508, 9.957, 23.989], [7.376, 3.788, 20.364], [2.26, 2.22, 22.231], [2.702, 1.219, 19.489], [0.504, 5.738, 20.304], [4.008, 7.15, 24.051], [5.688, 4.89, 19.864], [9.261, 2.223, 22.231], [4.356, 0.52, 17.086], [4.021, 3.639, 20.38], [2.271, 4.793, 19.888], [4.009, 3.341, 22.52], [3.426, 7.25, 17.506], [6.39, 10.281, 18.874], [2.169, 9.862, 19.886], [2.259, 6.001, 23.624], [5.759, 4.756, 22.037], [4.009, 1.9, 24.047], [4.011, 9.959, 23.996], [7.918, 6.661, 17.12], [7.509, 1.902, 24.044], [9.257, 10.001, 22.036], [5.221, 8.119, 17.64], [5.851, 8.456, 19.596], [9.261, 4.75, 22.035], [0.51, 1.899, 24.05], [1.781, 3.976, 18.144], [2.567, 10.393, 16.485], [3.303, 0.411, 14.596], [9.26, 6.003, 23.618], [6.888, 4.975, 16.505], [0.511, 8.587, 22.518], [2.262, 4.749, 22.04], [8.075, 3.055, 14.255], [0.34, 2.011, 14.507], [9.553, 8.433, 14.58], [3.217, 8.787, 13.336], [4.549, 0.225, 12.393], [8.064, 4.248, 11.775], [6.447, 10.02, 16.429], [5.38, 9.544, 14.415], [1.382, 6.601, 17.808], [0.087, 5.904, 11.648], [0.566, 10.636, 18.8], [4.885, 1.57, 19.049], [8.81, 10.342, 19.34], [1.748, 1.568, 16.75], [6.086, 3.681, 16.646], [5.584, 3.705, 18.178], [4.148, 9.987, 13.69], [0.741, 6.903, 9.835], [4.854, 3.619, 15.793], [9.261, 5.475, 18.468], [2.707, 2.928, 14.862], [7.559, 8.061, 15.818]]}, "notes_on_the_results": {"known_limit": "Where our DFT code holds a lanthanide's 4f shell in the core, it uses pslibrary's PAW files with an added f projector. That projector was set by agreement with VASP, so a repeat in VASP isn't wholly independent. "}, "run_times": ["melt and quench of 2 cells with the learned potential PET-MAD, 64 runs (166 atoms): 2,110 to 5,185 s each on 4 vCPUs (AMD EPYC, Intel Xeon).", "r²SCAN relaxation in our DFT code, 127 runs (166 atoms): 153 to 1,042 s each on 16 vCPUs (AMD EPYC, Intel Xeon).", "HSE06 single point in our DFT code, 4 runs (166 atoms): 473 to 722 s each on 16 vCPUs (AMD EPYC)."]}